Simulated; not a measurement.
{"formula": "LaZnPO", "space_group": "P4/nmm", "property": "point defect", "of": {"defect": "Li on Zn's site"}, "method": {"name": "HSE06 supercell at one k-point, with the atoms held where r²SCAN left them after a search in PBEsol, and corrected for its size", "program": "VASP 6.6.1, with our DFT code for the band gap and the permittivities, and pydefect 0.10.1 for the correction"}, "notes": ["Charges from +1 to −1 were calculated, in a supercell of 64 atoms whose images lie 11.4 Å apart. There, at one mean-value k-point, away from Γ, VASP relaxed eight defect structures with PBEsol, and then, with r²SCAN, the best at each charge that the defect held. A relaxation stops, often at its first step in the second functional, once it is predicted to gain under 4 meV more in the first or 8 meV in the second, and that gain is counted. One that runs out of steps may have up to 50 meV left. The size correction (after Kumagai and Oba) uses a static permittivity of 19 to 26 by axis.", "Only the nearest neighbours are listed, so longer bonds may be left out.", "A shallow level's depth isn't the hybrid's own, since the model takes its mass and permittivity from the study in r²SCAN."], "caution": "Some of these results are doubtful; see the notes after them.", "structure": {"origin_choice": 2, "cell": {"a": 4.028, "c": 8.94}, "sites": [["La", "2c", 0.25, 0.25, 0.3608], ["Zn", "2a", 0.75, 0.25, 0], ["P", "2c", 0.25, 0.25, 0.8388], ["O", "2b", 0.75, 0.25, 0.5]], "relaxed_in": "r²SCAN", "starting_structure": "a calculated one from the Materials Project"}, "values": {"host_band_gap_eV": 1.43, "stable_charges": [0, -1], "transition_levels": [{"charges": "0/-1", "above_valence_band_eV": 0.02, "below_conduction_band_eV": 1.42, "kind": "shallow acceptor"}]}, "ground_state": {"method": "r²SCAN", "program": "our DFT code", "energy_above_hull_meV_per_atom": 0, "magnetic_order": "none"}, "notes_on_the_results": {"notes": ["VASP then ran HSE06 on two of the defect's structures and on the perfect cell, with the atoms held. Those are the states that were stable in r²SCAN or might become so, and the hybrid hasn't tested any other charge. The valence-band top is the perfect cell's highest level, moved by r²SCAN's step from its k-point to the true top, and the gap of 1.4 eV is HSE06's by our DFT code.", "As the Fermi level rises through the gap, the defect's charge goes from 0 to −1. (0/−1) is shallow: no deeper state of its hole was found, and a hydrogen-like model with a calculated band mass of 0.72 free-electron masses binds it by roughly 0.017 eV. No positive state was found to be stable in the gap.", "Counting from the valence-band top, the study from r²SCAN's energies, in the same gap, has (0/−1) shallow, about 0.017 eV from the valence-band top by a hydrogen-like model.", "At a charge of −1, it has 4 P at 2.54 Å and 4 Zn at 2.78 Å, where Zn had 4 P at 2.48 Å and 4 Zn at 2.85 Å.", "In HSE06 some of the charge is in a band at a charge of 0, so that state is left out.", "Much of the conduction-band bottom lies on La, whose 4f levels r²SCAN misplaces, so the defect's levels are less sure than usual.", "These further numbers aren't settled. A state at a charge of 0 isn't counted, since some of the charge is in a band. If it is counted, then by HSE06's own states, at 0 and −1, (0/−1) lies 0.16 eV above the valence-band top. The energy of so spread a hole depends on the cell. At its one k-point, the perfect crystal's highest filled level lies 0.10 eV below the valence-band top, and the hole gains up to 0.11 eV by exchange with itself.", "The remaining notes are on the crystal's structure and ground state.", "At its size, the gap in r²SCAN is typically 20 to 40% too narrow, by our tests, and can be under half the real one."], "on_the_method": {"known_error": "Only two deep acceptors' levels were checked, which were 0.06 and 0.13 eV deeper than measured."}}, "run_times": {"this_property": ["Our DFT code, r²SCAN single point (8 atoms, 64 k-points): 7 s on 4 vCPUs (AMD EPYC).", "Our DFT code, HSE06 single point with band energies (8 atoms, 147 k-points, bands at 2 k-points): 52 s on 16 vCPUs (AMD EPYC).", "Our DFT code, r²SCAN single point with band energies (8 atoms, 128 k-points, bands at 4 k-points): 7 s on 4 vCPUs (AMD EPYC).", "Our DFT code, r²SCAN DFPT Γ-point phonons, permittivity and Born charges with their ground state (8 atoms, 144 k-points, 486-point k-mesh for the density and further k-points of its own for the field's response): 33 s on 16 vCPUs (AMD EPYC).", "pydefect, finite-size charge corrections, 8 runs: 2 s each on 4 vCPUs (AMD EPYC), summing to 16 s.", "Its runs, timed or not, include those on the perfect crystal, and the semilocal search for the defect's structures."]}}